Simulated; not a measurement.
{"formula": "Mg3W2Al18", "space_group": "Fd-3m", "property": "Bader charges", "method": {"name": "r²SCAN, with Bader's analysis of an all-electron density by linearised augmented plane waves (LAPW), on the structure that was relaxed by PAW", "program": "The DFT code, after a first analysis in the DFT code", "known_error": "LAPW is used since a transition metal here has several Al neighbours, and the boundary between them is sensitive to the density near Al. We give no figure for LAPW's own error, and these values are for one functional, one volume and one k-mesh, and for its default basis."}, "notes": ["Sites are numbered by element in the order of the structure's list, and are given only where an element's atoms differ by 0.05 e or more.", "A Bader charge is not an oxidation state: in a salt it's usually smaller, and in an alloy it also counts how the atoms share the space.", "Our own script averages the atoms' charges, and gives any maximum of the density on a bond between two like atoms of a non-metal or metalloid to those atoms.", "Electrons between the atoms, as in an electride, count as an atom's unless the density has a maximum there.", "The values leave out spin–orbit coupling."], "values": {"mean_charges_e": {"Mg": 1.49, "W": -6.2, "Al": 0.44}, "charges_of_unlike_sites_e": {"Mg1": 1.38, "Mg2": 1.55, "Al1": 1.37, "Al2": -0.02}, "mean_basin_volumes_Å3": {"Mg": 7.3, "W": 43.5, "Al": 15.5}}, "structure": {"origin_choice": 2, "cell": {"a": 14.577}, "sites": [["Mg", "8a", 0.125, 0.125, 0.125], ["Mg", "16c", 0, 0, 0], ["W", "16d", 0.5, 0.5, 0.5], ["Al", "48f", 0.4829, 0.125, 0.125], ["Al", "96g", 0.0588, 0.0588, 0.3235]], "relaxed_in": "r²SCAN", "starting_structure": "a calculated one from the Materials Project"}, "ground_state": {"method": "r²SCAN", "program": "dft", "energy_above_hull_meV_per_atom": 0, "magnetic_order": "none"}, "notes_on_the_results": {"notes": ["No other run in this record confirms LAPW's figures."]}, "run_times": {"this_property": ["r²SCAN single point with Bader charges (46 atoms, 5×5×5 k-mesh): 2.2 min on 16 vCPUs (AMD EPYC).", "r²SCAN all-electron LAPW single point with Bader charges (46 atoms, 5×5×5 k-mesh): 3.6 min on 16 vCPUs (Intel Xeon).", "Together these used 92 vCPU-minutes."]}}